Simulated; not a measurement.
{"property": "how strain changes a point defect's energies", "host": "fcc Pt", "formula": "Pt", "defect": "Si on a site of Pt", "symbol": "Si_Pt", "method": "Plane-wave PAW DFT, in a supercell of 108 sites with 6×6×6 k-points, Methfessel–Paxton smearing of 0.2 eV and the defect's own symmetry, at 0 K and without vibrations, dispersion or spin–orbit coupling. It started on that site and was rattled and relaxed, and no other site was searched. PBEsol relaxed the atoms to 0.005 eV/Å without strain, and to 0.01 at each strain of the series. r²SCAN and RPBE each moved the atoms again, without strain. Each method has its own lattice and elastic constants, and its cutoff's middle is 390 eV in PBEsol, 570 eV in r²SCAN and 390 eV in RPBE. Each relaxed cell was searched for lower electronic states of that symmetry. A strained one starts from the unstrained structure and magnetic order, so another form may come lower under strain. Dipoles come from the stress less the perfect supercell's, averaged over the defect's own symmetry.", "known_error": "On about 4×4×4 k-points the main method (PBEsol, or RPBE in Fe, Co and Ni) missed 63 measured volumes of solutes and vacancies in elemental metals by just over 25% of their mean size on average, with every clear sign right, which narrowly fails a mark that was set beforehand. It was worst in iron and for both vacancies that were checked, whose contractions came out about twice the measured ones. No compound was checked. The series' departures from straight lines depend on the k-mesh, and are unsure.", "definitions": "Strain and stress are positive in tension. The conventional cell's a lies along x and its b in the plane of x and y, and tensors are listed as xx, yy, zz, yz, xz and xy. The elastic dipole is minus the formation energy's slope in the strain, with the atoms' chemical potentials fixed. The relaxation volume is that energy's slope in the pressure, where 1 Å³ is 6.24 meV/GPa. It's the crystal's change of volume at a fixed number of sites. An atom's listed neighbours are only its nearest, and may leave out bonds that are over about a tenth longer. Under biaxial strain the crystal is a film on the named plane with a free face, and under uniaxial stress a bar along the named direction with free sides, both by linear elasticity.", "notes": ["r²SCAN has no value for the defect, since the perfect supercell fell into another electronic state."], "host_crystal": {"space_group": "Fm-3m", "a_b_c_Å": {"PBEsol": [3.918, 3.918, 3.918], "r²SCAN": [3.94, 3.94, 3.94], "RPBE": [3.992, 3.992, 3.992]}, "volume_per_atom_Å3": {"PBEsol": 15.03, "r²SCAN": 15.29, "RPBE": 15.91}, "bulk_modulus_GPa": {"PBEsol": 288, "r²SCAN": 272, "RPBE": 231}, "elastic_constants_in_PBEsol_GPa": {"C11": 359, "C12": 253, "C44": 76}}, "structure_in_PBEsol": {"point_group_within_0.04_Å": "m-3m", "in_words": "One Si has 12 Pt at 2.72 Å, and lies on a site of Pt, which in the perfect crystal has 12 neighbours at a mean 2.77 Å.", "nearest_atoms_Å": ["Si 0.00 0.00 0.00", "Pt 1.92 1.92 0.00", "Pt 1.92 0.00 1.92", "Pt 1.92 0.00 -1.92", "Pt -1.92 1.92 0.00", "Pt -1.92 -1.92 0.00", "Pt 0.00 -1.92 -1.92", "Pt -1.92 0.00 1.92", "Pt 0.00 1.92 1.92", "Pt 0.00 -1.92 1.92", "Pt 1.92 -1.92 0.00", "Pt -1.92 0.00 -1.92", "Pt 0.00 1.92 -1.92"]}, "Bader_charges_and_volumes_in_PBEsol": "Si +1.08 e and 10.0 Å³", "elastic_dipole_eV": {"PBEsol": [-4.5, -4.5, -4.5, 0.0, 0.0, 0.0], "RPBE": [-4.3, -4.3, -4.3, 0.0, 0.0, 0.0]}, "relaxation_volume_Å3": {"PBEsol": -2.5, "RPBE": -3.0}, "slopes_of_the_formation_energy": {"meV_per_%_of_biaxial_strain": {"(1 1 1)": {"PBEsol": 35, "RPBE": 32}}, "meV_per_%_of_strain_under_uniaxial_stress": {"[1 0 0]": {"PBEsol": 8, "RPBE": 7}}}, "agreement_of_the_methods": "Each of the defect's volumes and slopes has 2 methods. Of the 2 that aren't close to zero, they agree on every sign, and their range is a median 13% of the largest size.", "series_in_PBEsol": {"hydrostatic_pressure": {"volume_change_%": [-1.5, 0.0, 1.5], "pressure_GPa": [4.5, 0.0, -4.13], "defect": {"change_in_formation_energy_meV": [-71, 0, 64], "mean_distance_from_Si_to_its_12_nearest_Pt_Å": [2.708, 2.721, 2.735]}}, "biaxial_strain_on_(1 1 1)": {"strain_%": [-2.0, -1.0, 0.0, 1.0, 2.0], "stress_GPa": [-8.05, -3.65, 0.0, 3.17, 6.1], "volume_change_per_unit_strain": 0.78, "defect": {"change_in_formation_energy_meV": [-90, -39, 0, 30, 47], "mean_distance_from_Si_to_its_12_nearest_Pt_Å": [2.708, 2.714, 2.721, 2.728, 2.737]}}, "uniaxial_stress_along_[1 0 0]": {"strain_%": [-1.0, 0.0, 1.0], "stress_GPa": [-1.44, 0.0, 1.56], "volume_change_per_unit_strain": 0.17, "defect": {"change_in_formation_energy_meV": [-14, 0, 0.0], "mean_distance_from_Si_to_its_12_nearest_Pt_Å": [2.719, 2.721, 2.722]}}}, "run_times": ["PBEsol relaxation, in the DFT code (108 atoms): 96 s on 32 vCPUs (Intel Xeon).", "PBEsol relaxation and search for lower states of the perfect supercell, in the DFT code (108 atoms): 134 s on 32 vCPUs (AMD EPYC).", "PBEsol relaxation and search for lower states, in the DFT code (108 atoms): 140 s on 32 vCPUs (AMD EPYC).", "PBEsol relaxations and searches for lower states under strain of the perfect supercell, in the DFT code, 3 runs (108 atoms): 250 to 913 s each on 32 vCPUs (AMD EPYC).", "PBEsol relaxations and searches for lower states under strain, in the DFT code, 3 runs (108 atoms): 501 to 1,144 s each on 32 vCPUs (AMD EPYC, Intel Xeon).", "r²SCAN relaxation and search for lower states of the perfect supercell, in the DFT code (108 atoms): 487 s on 32 vCPUs (Intel Xeon).", "r²SCAN relaxation and search for lower states, in the DFT code (108 atoms): 894 s on 32 vCPUs (Intel Xeon).", "RPBE relaxation and search for lower states of the perfect supercell, in the DFT code (108 atoms): 155 s on 32 vCPUs (AMD EPYC).", "RPBE relaxation and search for lower states, in the DFT code (108 atoms): 486 s on 32 vCPUs (Intel Xeon)."]}